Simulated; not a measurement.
{"formula": "Cs3Ca2At2Cl5", "space_group": "I4/mmm", "property": "electric field gradients and quadrupole couplings", "method": {"name": "r²SCAN+rVV10", "program": "dft", "known_error": "In our tests on 74 crystals, 83 quadrupole couplings of various elements lay typically 10% from the measured ones, and within 25% four times in five, though small ones can be far off."}, "notes": ["The gradients are for atoms at rest. Vzz is the tensor's principal value of largest size. A coupling is the size of eQVzz/h, for the isotope's tabulated quadrupole moment Q (Stone, IAEA, INDC(NDS)-0833, 2021). A site's number counts its element's sites in the structure's order.", "Spin–orbit coupling is left out, which can move the gradients at and beside At. In our tests it moved some heavy elements' by next to nothing, and Bi's in Bi₂Se₃ by over half.", "We haven't compared a gradient at At with measurement, so the known error doesn't cover it.", "The remaining notes are on the crystal's structure and ground state.", "Nearly all the compounds of At from which the hull is built are copies of like elements' compounds, so a missing competing phase is likelier than usual.", "Spin–orbit coupling, left out unless a result names it, is strong in At. In our r²SCAN tests it raised four astatides' formation energies by 0.2 eV per At atom, lowered KAtF₄'s by as much, and narrowed the astatides' gaps by up to 0.9 eV.", "The gap in r²SCAN+rVV10 is typically 20 to 30% too narrow, by our tests.", "With spin–orbit coupling a gap in r²SCAN+rVV10 is usually too narrow, so it needn't be nearer the real one than the gap without."], "structure": {"cell": {"a": 5.424, "c": 29.764}, "sites": [["Cs", "2a", 0, 0, 0], ["Cs", "4e", 0, 0, 0.1704], ["Ca", "4e", 0, 0, 0.4097], ["At", "4e", 0, 0, 0.3019], ["Cl", "2b", 0, 0, 0.5], ["Cl", "8g", 0, 0.5, 0.0875]], "relaxed_in": "r²SCAN+rVV10", "starting_structure": "a guess, made by putting other elements into another crystal's structure, with its cell estimated from like compounds, by learned potentials and a fit to DFT's volumes"}, "values": {"sites": {"Cs1": {"Vzz_1e21_V_per_m2": 0.5, "asymmetry": 0.0, "isotope": "133Cs", "quadrupole_coupling_size_MHz": 0.041, "highest_NQR_line_MHz": 0.009}, "Cs2": {"Vzz_1e21_V_per_m2": 1.47, "asymmetry": 0.0, "isotope": "133Cs", "quadrupole_coupling_size_MHz": 0.122, "highest_NQR_line_MHz": 0.026}, "Ca": {"Vzz_1e21_V_per_m2": 0.28, "asymmetry": 0.0, "isotope": "43Ca", "quadrupole_coupling_size_MHz": 0.28, "highest_NQR_line_MHz": 0.06}, "At": {"Vzz_1e21_V_per_m2": 17.6, "asymmetry": 0.0}, "Cl1": {"Vzz_1e21_V_per_m2": 3.62, "asymmetry": 0.0, "Vzz_axis": "along c (towards a neighbouring Ca)", "isotope": "35Cl", "quadrupole_coupling_size_MHz": 7.16, "highest_NQR_line_MHz": 3.58}, "Cl2": {"Vzz_1e21_V_per_m2": 3.64, "asymmetry": 0.18, "Vzz_axis": "at right angles to c (towards a neighbouring Ca)", "isotope": "35Cl", "quadrupole_coupling_size_MHz": 7.19, "highest_NQR_line_MHz": 3.62}}}, "ground_state": {"method": "r²SCAN+rVV10", "program": "dft", "energy_above_hull_meV_per_atom": 0, "magnetic_order": "none"}, "notes_on_the_results": {"notes": ["By Löwdin's projections, Cl1's p orbital along the axis of Vzz holds 1.80 electrons, and the two across it 1.86 each on average; Cl2's p orbital along the axis of Vzz holds 1.81 electrons, and the two across it 1.85 each on average. These counts move charge from anions to cations, so they compare only between sites with like neighbours, and to about 0.03 electron. In our tests an imbalance of under 0.2 electron followed the gradient poorly."]}, "run_times": {"this_property": ["r²SCAN+rVV10 single point with electric field gradients (12 atoms, 100 k-points): 40 s on 4 vCPUs (Intel Xeon).", "r²SCAN+rVV10 single point (12 atoms, 100 k-points): 54 s on 4 vCPUs (Intel Xeon).", "Together these used 6.3 vCPU-minutes."]}}